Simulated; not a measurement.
{"material": "amorphous SiO₂/largely crystalline HfO₂ with an oxide layer of 75% Ra and 25% Dy", "family": "dipole layers between amorphous silica and largely crystalline hafnia", "design": {"dopant": "Ra", "codopant": "Dy", "share": 25}, "added_cations_1e14_per_cm2": {"Dy": 1.81, "Ra": 5.44}, "method": "Learned potentials made this structure. NEP89 quenched the two films, and PET-MAD relaxed them, and then, with every mass set to 25 u, melted the middle of the stack at 5000 K, held it at 3200 K for 4.5 ps, cooled it to 1400 K in 9 ps and then to 100 K, and relaxed it. r²SCAN in our DFT code at 500 eV (PAW, Γ point, dipole correction) then relaxed it for up to 12 steps, towards 0.12 eV/Å. Atoms tagged 0 stayed where the potentials put them, and those tagged 2 moved as one body. The undoped stacks' and crystalline oxides' values were calculated beforehand in our DFT code, with the same PAW files. A threshold shift is the vacuum step of a blank, which is the same stack with a layer of HfO₂, less this stack's. The learned potential is poor for open 4f shells, so it melted Y in place of Dy, and only the DFT relaxation tells the two apart. There Dy is trivalent, with its 4f electrons held in the core, so their levels are left out of the gap.", "check_against_measurements": "This method missed its check: for six elements, differences between mean shifts were 0.32 V off, where 0.25 was allowed and predicting no change gives 0.44. That supports a large change's direction, and not its size. The other quantities are unchecked. Measured with Dy alone, in other stacks: about −0.25 V from a 1 nm cap, of which an unknown share reached the interface (Van Elshocht et al., Journal of Vacuum Science and Technology B 27, 209, 2009). No measured shift was compared for Ra.", "limits": "There is no silicon channel, gate metal or fixed charge, and the layer was put at the interface by hand. The potentials have no explicit long-range electrostatics. PET-MAD's energies favour large dipoles more than r²SCAN's do, so it probably exaggerates differences between layers. The slab's free faces can set its gap. The melt's height is fixed by an assumed volume for each oxide, which the added thickness mostly repeats.", "note": "This is one small glass. Its step scatters from glass to glass by 0.6 to 1.2 V, depending on the layer, so only the mean of many is a prediction. A state's shares are as our DFT code divides it among the atoms, and another division would give other shares.", "caution": "Some of these results are doubtful; see the notes after them.", "zero_of_the_shifts": "The blank only adds HfO₂ to HfO₂, which should shift nothing, yet its vacuum step lies 0.26 ± 0.05 V from that of the stack with no layer, for an unknown cause. So the zero of these shifts is unsure by about that much, and those from the blank were mostly more negative than the measured ones.", "threshold_shift_of_all_cells_V": {"mean": -1.025, "standard_error": 0.08, "cells": 124, "mean_from_the_stack_with_no_layer": -0.768}, "r2SCAN": {"vacuum_step_hafnia_less_silica_eV": -0.74, "slab_gap_eV": 4.119, "highest_filled_state_shares": {"Si": 0.0, "O": 0.95, "Hf": 0.02, "Dy": 0.01, "Ra": 0.01}, "lowest_empty_state_shares": {"Si": 0.1, "O": 0.62, "Hf": 0.13, "Dy": 0.08, "Ra": 0.07}, "threshold_shift_V": -1.565, "largest_force_left_eV_per_angstrom": 0.424, "dopants": {"Dy": {"effective_coordination_number": 4.03, "oxygen_bond_angstrom": 2.167, "share_of_its_oxygens_on_Si": 0.78, "share_of_its_oxygens_on_Hf": 0.33}, "Ra": {"effective_coordination_number": 6.9, "oxygen_bond_angstrom": 2.829, "share_of_its_oxygens_on_Si": 0.26, "share_of_its_oxygens_on_Hf": 0.79}}, "Si_O_Si_bridges": 43, "oxygens_on_one_Si": 10, "O_O_bonds": 0}, "structure_from_the_learned_potentials": {"cell_angstrom": [10.5, 10.5, 30.0], "elements": "Si O Si Si Si O O Si O O Si O O O O O Si O Si O O O O Si O Si Si O O O O Si O O O Si Si Si O O O Si Si Si Si O Si O O O O O O Si O O Si O O O O O O O O O Si O O Si O O Hf Hf O O O O Hf O Hf O O O O O O O Hf O O O O Hf Hf O O O Hf Hf O O Hf Hf O O O Hf O O O O O O O Hf Hf O Hf O O O O O O O O Hf O Hf O Hf Hf O O Hf O Hf O Hf O Hf Hf O O Dy Ra O O O O Dy O O Ra O Ra Ra Ra Ra O", "tags": "00010100000110000111010101100011010000111011011010101100001101001110101121222121112211121121222212212221221122112221221111221112121121122122111111111111111111111", "positions_angstrom": [[4.517, 4.554, 6.184], [3.075, 4.313, 6.877], [4.161, 9.939, 6.201], [6.26, 6.892, 11.007], [8.043, 7.101, 6.267], [4.163, 1.041, 10.214], [4.951, 3.144, 5.528], [3.866, 0.668, 8.682], [1.1, 3.578, 8.544], [8.564, 9.489, 8.633], [5.426, 1.963, 6.545], [8.129, 1.323, 12.996], [7.719, 0.261, 10.604], [9.339, 2.092, 8.272], [1.422, 2.11, 6.437], [8.844, 5.83, 5.67], [1.598, 0.598, 7.018], [5.873, 0.117, 12.354], [2.942, 9.643, 14.629], [7.34, 8.022, 10.544], [9.036, 8.365, 6.329], [0.676, 4.655, 12.248], [6.899, 2.22, 7.11], [6.995, 4.089, 12.612], [2.257, 0.732, 8.496], [1.828, 5.813, 12.125], [8.302, 9.291, 10.181], [7.51, 6.721, 7.764], [4.508, 1.939, 7.898], [8.569, 0.456, 6.376], [10.085, 7.7, 13.186], [10.204, 7.498, 11.575], [5.689, 4.797, 7.291], [3.705, 2.504, 12.952], [2.621, 10.382, 5.982], [6.006, 6.187, 8.063], [9.541, 4.578, 6.386], [8.461, 1.982, 6.891], [3.195, 5.106, 11.717], [5.678, 6.192, 9.651], [1.24, 7.048, 11.211], [9.264, 9.726, 7.165], [3.692, 1.97, 14.458], [0.708, 7.556, 14.363], [1.624, 3.633, 6.991], [3.718, 9.337, 13.246], [7.083, 1.113, 11.82], [5.227, 0.574, 5.73], [5.293, 7.835, 11.932], [0.638, 4.596, 6.127], [5.078, 1.301, 14.979], [5.017, 7.252, 7.342], [9.715, 8.861, 10.877], [5.28, 9.174, 12.88], [9.304, 4.631, 8.019], [4.519, 5.859, 5.193], [5.155, 7.275, 5.716], [0.322, 10.137, 7.21], [6.396, 3.988, 14.064], [2.394, 6.67, 18.82], [6.736, 7.377, 5.332], [1.79, 6.486, 13.667], [4.384, 8.617, 5.295], [4.37, 9.854, 7.841], [6.539, 5.516, 11.885], [9.665, 3.568, 10.446], [9.695, 4.657, 11.63], [8.979, 3.137, 5.869], [1.486, 8.965, 14.566], [10.008, 3.449, 8.904], [3.18, 3.07, 15.525], [9.328, 6.174, 11.153], [3.716, 2.884, 23.287], [1.737, 6.575, 20.695], [8.959, 1.474, 22.801], [3.718, 1.512, 24.761], [1.968, 4.002, 22.984], [4.839, 10.432, 20.111], [0.217, 2.888, 23.282], [7.228, 3.076, 21.187], [5.781, 1.75, 20.613], [6.059, 2.313, 18.707], [5.464, 1.474, 22.801], [3.714, 6.772, 24.732], [2.038, 1.102, 19.809], [0.233, 8.09, 21.065], [8.992, 2.639, 18.952], [1.971, 9.259, 22.973], [6.314, 8.485, 16.216], [1.66, 3.819, 18.452], [7.216, 4.333, 24.805], [2.825, 4.951, 20.776], [3.713, 4.33, 24.807], [0.219, 8.142, 23.253], [5.464, 5.48, 24.371], [8.965, 3.999, 22.99], [6.123, 8.929, 14.241], [3.722, 9.568, 24.791], [8.969, 0.218, 24.379], [3.514, 7.659, 17.428], [5.464, 4.0, 22.995], [0.218, 4.332, 24.8], [7.219, 8.139, 23.257], [6.491, 9.102, 19.591], [0.215, 6.772, 24.725], [5.462, 6.727, 22.779], [3.991, 2.662, 20.952], [9.065, 7.06, 20.224], [5.473, 9.257, 22.976], [1.968, 6.732, 22.775], [5.192, 7.882, 18.676], [9.529, 0.043, 17.819], [7.213, 1.514, 24.762], [0.22, 9.57, 24.791], [0.218, 1.513, 24.752], [9.016, 3.874, 20.489], [3.72, 8.14, 23.254], [7.213, 6.772, 24.733], [9.304, 8.522, 17.093], [3.31, 8.061, 21.084], [7.733, 7.293, 16.818], [10.243, 4.446, 16.48], [8.96, 6.729, 22.776], [7.223, 9.569, 24.796], [6.387, 10.103, 17.571], [10.459, 5.457, 20.568], [5.109, 6.882, 16.31], [1.968, 5.48, 24.364], [10.482, 7.328, 15.786], [7.214, 2.886, 23.288], [0.222, 2.87, 21.146], [7.823, 1.198, 18.066], [8.966, 5.48, 24.366], [8.384, 8.578, 19.0], [7.222, 7.932, 21.08], [5.471, 0.218, 24.38], [1.972, 1.476, 22.799], [0.962, 5.612, 17.481], [8.968, 9.257, 22.974], [1.972, 0.218, 24.377], [7.355, 0.429, 20.08], [2.048, 3.158, 20.283], [2.978, 9.844, 20.18], [2.424, 6.327, 16.344], [6.468, 2.738, 11.59], [7.166, 0.693, 14.75], [4.027, 1.288, 17.466], [2.576, 0.736, 14.693], [3.797, 9.175, 15.933], [2.696, 9.344, 18.371], [8.206, 9.506, 15.704], [4.128, 3.011, 11.035], [8.609, 4.145, 12.694], [7.998, 5.418, 19.694], [4.116, 5.357, 14.475], [7.98, 1.998, 16.283], [7.687, 4.729, 16.5], [10.0, 0.208, 20.557], [5.336, 5.597, 20.362], [0.442, 2.045, 16.436], [10.179, 6.971, 18.378]]}, "structure_after_r2SCAN": {"cell_angstrom": [10.5, 10.5, 30.0], "elements": "Si O Si Si Si O O Si O O Si O O O O O Si O Si O O O O Si O Si Si O O O O Si O O O Si Si Si O O O Si Si Si Si O Si O O O O O O Si O O Si O O O O O O O O O Si O O Si O O Hf Hf O O O O Hf O Hf O O O O O O O Hf O O O O Hf Hf O O O Hf Hf O O Hf Hf O O O Hf O O O O O O O Hf Hf O Hf O O O O O O O O Hf O Hf O Hf Hf O O Hf O Hf O Hf O Hf Hf O O Dy Ra O O O O Dy O O Ra O Ra Ra Ra Ra O", "tags": "00010100000110000111010101100011010000111011011010101100001101001110101121222121112211121121222212212221221122112221221111221112121121122122111111111111111111111", "positions_angstrom": [[4.517, 4.554, 6.184], [3.075, 4.313, 6.877], [4.161, 9.939, 6.201], [6.627, 6.557, 10.994], [8.043, 7.101, 6.267], [4.217, 0.91, 10.221], [4.951, 3.144, 5.528], [3.866, 0.668, 8.682], [1.1, 3.578, 8.544], [8.564, 9.489, 8.633], [5.426, 1.963, 6.545], [8.476, 0.912, 13.321], [8.183, -0.136, 10.905], [9.339, 2.092, 8.272], [1.422, 2.11, 6.437], [8.844, 5.83, 5.67], [1.598, 0.598, 7.018], [6.267, -0.393, 12.572], [3.528, 9.006, 15.067], [7.702, 7.688, 10.499], [9.036, 8.365, 6.329], [0.989, 4.221, 12.195], [6.899, 2.22, 7.11], [7.322, 3.749, 12.556], [2.257, 0.732, 8.496], [2.168, 5.372, 12.177], [8.63, 8.986, 10.168], [7.51, 6.721, 7.764], [4.508, 1.939, 7.898], [8.569, 0.456, 6.376], [10.784, 7.824, 13.129], [10.701, 7.295, 11.587], [5.689, 4.797, 7.291], [4.109, 1.922, 13.409], [2.621, 10.382, 5.982], [6.006, 6.187, 8.063], [9.541, 4.578, 6.386], [8.461, 1.982, 6.891], [3.53, 4.599, 11.884], [5.761, 6.17, 9.659], [1.656, 6.613, 11.21], [9.264, 9.726, 7.165], [4.238, 1.349, 14.909], [1.104, 7.17, 14.426], [1.624, 3.633, 6.991], [4.235, 8.71, 13.634], [7.476, 0.655, 12.124], [5.227, 0.574, 5.73], [5.859, 7.359, 12.187], [0.638, 4.596, 6.127], [5.673, 0.725, 15.318], [5.017, 7.252, 7.342], [10.13, 8.473, 10.622], [5.796, 8.646, 13.204], [9.304, 4.631, 8.019], [4.519, 5.859, 5.193], [5.155, 7.275, 5.716], [0.322, 10.137, 7.21], [6.563, 3.829, 13.92], [3.377, 5.739, 19.291], [6.736, 7.377, 5.332], [2.067, 6.012, 13.71], [4.384, 8.617, 5.295], [4.37, 9.854, 7.841], [7.008, 5.029, 11.535], [9.663, 3.542, 10.441], [9.964, 4.428, 11.754], [8.979, 3.137, 5.869], [2.074, 8.306, 15.065], [10.008, 3.449, 8.904], [3.742, 2.388, 16.026], [9.676, 6.007, 11.518], [4.544, 1.999, 23.722], [2.636, 5.719, 21.128], [9.787, 0.588, 23.236], [4.546, 0.626, 25.196], [2.797, 3.116, 23.42], [5.586, 9.593, 20.58], [1.045, 2.002, 23.717], [8.067, 2.204, 21.614], [6.571, 0.909, 21.026], [6.75, 1.548, 19.158], [6.292, 0.588, 23.236], [4.542, 5.886, 25.167], [2.76, 0.224, 20.34], [1.044, 7.193, 21.466], [9.754, 1.792, 19.357], [2.799, 8.373, 23.408], [6.857, 7.803, 16.574], [2.538, 2.822, 18.903], [8.044, 3.447, 25.24], [3.627, 4.066, 21.269], [4.541, 3.444, 25.242], [1.047, 7.256, 23.688], [6.292, 4.594, 24.806], [9.793, 3.114, 23.425], [6.669, 8.421, 14.542], [4.55, 8.682, 25.226], [9.797, -0.668, 24.814], [4.148, 6.904, 17.809], [6.292, 3.114, 23.43], [1.046, 3.447, 25.235], [8.047, 7.253, 23.692], [7.228, 8.288, 19.96], [1.044, 5.886, 25.16], [6.29, 5.841, 23.214], [4.78, 1.786, 21.44], [9.907, 6.301, 20.428], [6.302, 8.371, 23.411], [2.796, 5.846, 23.21], [5.978, 7.139, 18.89], [10.146, -0.738, 18.083], [8.041, 0.628, 25.197], [1.048, 8.684, 25.226], [1.046, 0.628, 25.187], [9.802, 3.03, 20.843], [4.548, 7.254, 23.69], [8.041, 5.887, 25.168], [9.868, 7.792, 17.3], [4.174, 7.181, 21.532], [8.27, 6.556, 17.085], [11.034, 3.763, 16.988], [9.788, 5.843, 23.21], [8.051, 8.683, 25.231], [7.031, 9.419, 17.945], [11.406, 4.648, 20.469], [5.579, 6.236, 16.47], [2.796, 4.594, 24.798], [10.632, 6.726, 15.607], [8.042, 2.0, 23.723], [0.996, 2.095, 21.591], [8.465, 0.487, 18.382], [9.794, 4.594, 24.801], [9.058, 7.756, 19.271], [8.047, 7.166, 21.457], [6.299, -0.668, 24.815], [2.8, 0.59, 23.234], [1.69, 4.73, 18.192], [9.797, 8.371, 23.409], [2.8, -0.668, 24.812], [8.098, -0.385, 20.405], [2.851, 2.271, 20.764], [3.735, 9.011, 20.711], [2.794, 5.737, 16.855], [6.864, 2.255, 11.757], [7.727, 0.059, 15.108], [4.651, 0.518, 17.935], [3.155, 0.09, 15.138], [4.384, 8.574, 16.373], [3.423, 8.498, 18.916], [8.696, 8.832, 16.02], [4.484, 2.567, 11.513], [8.936, 3.836, 12.856], [8.809, 4.65, 20.251], [4.231, 4.704, 14.838], [8.58, 1.376, 16.618], [8.703, 4.221, 15.91], [10.681, -0.616, 20.932], [6.16, 4.764, 20.729], [1.115, 1.316, 16.918], [10.927, 6.341, 18.559]]}, "notes_on_the_results": {"known_limit": "Where our DFT code holds a lanthanide's 4f shell in the core, it uses pslibrary's PAW files with an added f projector. That projector was set by agreement with VASP, so a repeat in VASP isn't wholly independent. "}, "run_times": ["melt and quench of 2 cells with the learned potential PET-MAD, 64 runs (161 atoms): 2,037 to 5,938 s each on 4 vCPUs (AMD EPYC, Intel Xeon).", "r²SCAN relaxation in our DFT code, 127 runs (161 atoms): 320 to 2,757 s each on 16 vCPUs (AMD EPYC, Intel Xeon).", "HSE06 single point in our DFT code, 4 runs (161 atoms): 553 to 1,303 s each on 16 vCPUs (AMD EPYC, Intel Xeon)."]}